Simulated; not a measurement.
{"formula": "CaTa4O11", "space_group": "P6_322", "property": "relaxed structure and ground state", "method": {"name": "optB86b-vdW", "program": "VASP 6.6.1", "in_general": "The crystal is relaxed with density functional theory in VASP, a plane-wave PAW code, using optB86b-vdW, a nonlocal van der Waals functional, with spin. DFT starts from a learned potential's guess (PET-MAD or PET-OMat) where that lies near the starting structure, and from the starting structure too where the guess goes far. A few collinear magnetic orders are tried wherever a moment survives, and the relaxation keeps the starting symmetry unless such an order lowers it. All this is at 0 K, for perfectly ordered crystals, without zero-point energy, spin–orbit coupling or a Hubbard U. VASP gives the energies, forces and stresses, and our own optimiser moves the atoms and the cell, with the stress corrected for the finite cutoff."}, "structure": {"cell": {"a": 6.23, "c": 12.335}, "sites": [["Ca", "2c", "1/3", "2/3", 0.25], ["Ta", "2d", "1/3", "2/3", 0.75], ["Ta", "6g", 0.64, 0, 0], ["O", "4f", "1/3", "2/3", 0.0348], ["O", "6g", 0.2474, 0, 0], ["O", "12i", 0.0539, 0.4317, 0.6562]], "relaxed_in": "optB86b-vdW", "starting_structure": "a measured one from the Crystallography Open Database", "before_relaxation": {"space_group": "P6_322", "cell": {"a": 6.217, "c": 12.271}, "sites": [["Ca", "2c", "1/3", "2/3", 0.25], ["Ta", "2d", "1/3", "2/3", 0.75], ["Ta", "6g", 0.6411, 0, 0], ["O", "4f", "1/3", "2/3", 0.038], ["O", "6g", 0.25, 0, 0], ["O", "12i", 0.059, 0.43, 0.656]]}}, "values": {"volume_Å3_per_atom": 12.96, "density_g_per_cm3": 7.53, "formation_energy_eV_per_atom": -3.117, "band_gap_eV": 3.63, "least_direct_gap_eV": 3.69, "magnetic_order": "none"}, "measured": ["Measured at an unlisted temperature: a = 6.217 Å and c = 12.271 Å (Isobe et al., Acta Crystallographica B 31, 908, 1975; COD 2106525). The relaxed volume is 0.9% larger. In the measured cell, the relaxed fractional coordinates put every atom within 0.04 Å of its measured place."], "notes_on_the_results": {"notes": ["Relaxed CaTa₄O₁₁: space group P6_322, 32 atoms in the primitive cell, 12.96 Å³ per atom, 7.53 g/cm³", "Neighbours: Ca has 8 O (6 at 2.46 and 2 at 2.65 Å). Ta1 has 6 O at 1.99 Å [TaO₆ octahedron, angles 82 to 101°]. Ta2 has 7 O (6 at 1.97 to 2.04 and 1 at 2.45 Å) [TaO₇ pentagonal bipyramid]. O1 has 3 Ta at 2.04 Å and 1 Ca at 2.65 Å. O2 has 3 Ta (2 at 1.99 and 1 at 2.45 Å, the nearest two 156° apart). O3 has 2 Ta at 1.97 and 1.99 Å (136° apart) and 1 Ca at 2.46 Å. The shortest Ta–Ta distance is 3.46 Å and Ca–Ta 3.60 Å.", "Formation energy: −3.117 eV per atom, from fcc Ca (space group Fm-3m), bcc Ta (space group Im-3m) and O₂ molecules.", "Magnetism: no moments survive from a start with parallel spins.", "Band gap (optB86b-vdW): 3.63 eV, indirect, from A to a point near k = (0.18, 0.18, 0.23). The least direct gap is 3.69 eV, at a point near k = (0, 0, 0.28). Here k is in the reciprocal axes of the conventional cell."]}, "run_times": {"this_calculation": ["The learned potential PET-MAD, first guess at the structure, which DFT may not use (32 atoms): 18 s on 4 vCPUs (AMD EPYC).", "VASP, optB86b-vdW single point, 2 runs (32 atoms): 5.0 min (75 k-points) and 6.7 min (18 k-points, spin-polarised, light settings) on 32 vCPUs (AMD EPYC).", "The learned potential PET-OMat, finite-difference Hessian to precondition DFT's relaxation (32 atoms): 10 s on 4 vCPUs (Intel Xeon).", "VASP, optB86b-vdW relaxation (32 atoms, 18 k-points, 4 steps): 6.5 min on 32 vCPUs (AMD EPYC).", "VASP, optB86b-vdW single point with band energies (32 atoms, 32 k-points, bands at 68 k-points): 9.1 min on 32 vCPUs (AMD EPYC).", "Together these used 15 vCPU-hours."]}}